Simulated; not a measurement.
{"formula": "BI3", "space_group": "P6_3/m", "property": "orbital make-up of the electronic states", "method": {"name": "r²SCAN+rVV10, with Löwdin's projections of the states", "program": "our DFT code", "known_error": "In our tests on 61 crystals, our DFT code and VASP agreed within 0.05 eV on a centre and 1 point on a share nine times in ten, but another choice of orbitals often changes a share by 10 to 60% of itself, and typically moves a centre by 0.1 eV, or by 0.3 for an early metal's d and 0.7 for a metal's p."}, "notes": ["Our DFT code projects the states on free atoms' orbitals, made orthogonal by Löwdin's method, and our own script averages over energy, so counts and shares are approximate.", "A shell's centre is the mean energy of the middle 80% of its filled states, over all its element's atoms, and its marks are the means around their 10% and 90% points. Its count includes its share of the bonds, so a formally empty shell has one too.", "Energies are from the valence-band top, and states are counted down to −17 eV. A shell may have gaps between its marks, so its centre is a mean and needn't be a level. Weight in a distant band can pull a mark far out, and the centre too.", "The shares of the highest filled and the lowest empty state are means over any states that are degenerate with them. Those within 0.3 eV can differ, since a flatter band nearby can outweigh that state.", "The rest of the states lies in shells that aren't named, such as most elements' outer s, or in no orbital, as between the atoms.", "These states are calculated without spin–orbit coupling, which would split I 5p.", "The remaining notes are on the crystal's structure and ground state.", "In a crystal of molecules, the gap in r²SCAN+rVV10 was typically 35 to 45% narrower than by G₀W₀ in our tests.", "With spin–orbit coupling a gap in r²SCAN+rVV10 is usually too narrow, so it needn't be nearer the real one than the gap without."], "values": {"filled_shells": {"B 2p": {"electrons_per_atom": 2.3, "centre_eV": null, "lower_mark_eV": null, "upper_mark_eV": -1.9}, "I 5p": {"electrons_per_atom": 5.0, "centre_eV": -1.64, "lower_mark_eV": -4.4, "upper_mark_eV": -0.3}}, "shares_within_0.3_eV_of_the_valence_band_top_percent": {"I 5p": 99, "the rest": 1}, "shares_within_0.3_eV_of_the_conduction_band_bottom_percent": {"B 2p": 63, "I 5p": 30, "the rest": 7}, "shares_of_the_highest_filled_state_percent": {"I 5p": 99}, "shares_of_the_lowest_empty_state_percent": {"B 2p": 61, "I 5p": 30, "the rest": 9}}, "structure": {"cell": {"a": 6.982, "c": 7.19}, "sites": [["B", "2c", "1/3", "2/3", 0.25], ["I", "6h", 0.0388, 0.3545, 0.25]], "relaxed_in": "r²SCAN+rVV10", "starting_structure": "a measured one from the Crystallography Open Database"}, "ground_state": {"method": "r²SCAN+rVV10", "program": "our DFT code", "energy_above_hull_meV_per_atom": 0, "magnetic_order": "none"}, "notes_on_the_results": {"notes": ["Part of B 2p lies far down, among the s bands, which pull its lower mark down to −12.1 eV, and can pull its centre too, which comes out at −4.99 eV, so neither is given as a value."]}, "run_times": {"this_property": ["Our DFT code, r²SCAN+rVV10 single point with density of states (8 atoms, 4×4×4 k-mesh, 648-point k-mesh for the density of states): 7 s on 16 vCPUs (AMD EPYC)."]}}